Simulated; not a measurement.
{"formula": "RbLiCaBr4", "space_group": "P2_1/m", "property": "spin–orbit splittings at the band edges", "method": {"name": "r²SCAN with spin–orbit coupling", "program": "dft", "known_error": "In our tests on 11 semiconductors with no atom heavier than tellurium, r²SCAN's split-off energies were typically 5% under the measured ones (in Carrier and Wei, arXiv:cond-mat/0403409), while its gaps are usually too narrow, and its spin splittings have had only one test against measurement (Sakano et al., arXiv:1205.3005)."}, "notes": ["The bands, and so the gap, were made self-consistent with spin–orbit coupling, with no atom moved.", "The crystal has an inversion, which with time reversal keeps every level twofold, so no band's spins are split.", "The remaining notes are on the crystal's structure and ground state.", "The gap of a halide in r²SCAN+rVV10 is typically 25 to 35% too narrow, by our tests."], "values": {"r²SCAN_gap_without_the_coupling_eV": 4.9, "r²SCAN_gap_with_the_coupling_eV": 4.82, "valence_top_at": "Γ", "conduction_bottom_at": "Γ", "valence_spin_splitting_meV": 0, "valence_spin_splitting_coefficient_α_eV_Å": 0, "conduction_spin_splitting_meV": 0, "conduction_spin_splitting_coefficient_α_eV_Å": 0}, "structure": {"cell": {"a": 6.848, "b": 7.204, "c": 9.165, "beta": 109.73}, "sites": [["Rb", "2e", 0.2628, 0.25, 0.4459], ["Li", "2e", 0.7281, 0.25, 0.822], ["Ca", "2e", 0.2774, 0.25, 0.9462], ["Br", "2e", 0.9266, 0.25, 0.6476], ["Br", "2e", 0.9621, 0.25, 0.0855], ["Br", "4f", 0.4774, 0.5062, 0.7885]], "relaxed_in": "r²SCAN+rVV10", "starting_structure": "a calculated one from the Alexandria database"}, "ground_state": {"method": "r²SCAN+rVV10", "program": "dft", "energy_above_hull_meV_per_atom": 51, "magnetic_order": "none"}, "notes_on_the_results": {"notes": ["Without the coupling, neither edge is a threefold level that lies clear of the other bands, so no split-off energy is given."]}, "run_times": {"this_property": ["r²SCAN single point (14 atoms, 24 k-points): 10 s on 4 vCPUs (Intel Xeon).", "r²SCAN single point (14 atoms, 96 k-points): 11 s on 16 vCPUs (Intel Xeon).", "r²SCAN single point with band energies (14 atoms, 24 k-points, bands at 75 k-points): 10 s on 16 vCPUs (Intel Xeon).", "r²SCAN single point with band energies (14 atoms, 24 k-points, bands at 5 k-points): 11 s on 4 vCPUs (Intel Xeon).", "r²SCAN+SOC single point with band energies (14 atoms, 24 k-points, with a search for the band edges over many further k-points): 25 s on 16 vCPUs (Intel Xeon).", "Together these used 14 vCPU-minutes."]}}